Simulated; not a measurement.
{"formula": "Sc2Si2O7", "space_group": "C2/m", "property": "infrared spectrum", "method": {"name": "r²SCAN, from the harmonic vibrations at Γ and the Born charges", "program": "dft", "known_error": "In our tests of r²SCAN on 200 measured infrared and Raman lines of 41 crystals, half of the frequencies were within 1.6% and nine in ten within 7%, soft ones worst, but no intensity was compared with a measurement."}, "notes": ["By symmetry, the optical modes are 8Ag + 7Bg, seen in Raman spectra alone; and 6Au + 9Bu, seen in infrared spectra alone.", "The lines are at their harmonic, transverse frequencies. Stability away from Γ wasn't calculated. Only some are described one by one, mostly the strongest. Intensities are areas, averaged over directions and for a mole of the formula as it's written. A relative one has the largest as 100. Brackets give the direction of the field that is absorbed. Only the main shares of the kinetic energy are given. A line with no motion named may still stretch bonds.", "The remaining notes are on the crystal's structure and ground state.", "The gap in r²SCAN is typically 20 to 30% too narrow, by our tests."], "caution": "Some of these results are doubtful; see the notes after them.", "values": {"infrared_active_lines": 15, "strongest_line_cm-1": 892, "its_intensity_km_per_mol": 2243, "total_intensity_km_per_mol": 10855, "highest_polar_longitudinal_frequency_cm-1": 1226, "lines": [{"frequency_cm-1": 139, "symmetry": "Au (∥ b)", "relative_intensity": 1, "raman_active": false, "kinetic_energy": "O 92%", "motion": "bends Si₂O₇ groups"}, {"frequency_cm-1": 262, "symmetry": "Bu (⊥ b)", "relative_intensity": 26, "raman_active": false, "kinetic_energy": "Sc 61%, Si 20%, O 18%", "motion": "stretches Sc–O"}, {"frequency_cm-1": 323, "symmetry": "Bu (⊥ b)", "relative_intensity": 46, "raman_active": false, "kinetic_energy": "O 55%, Sc 38%"}, {"frequency_cm-1": 366, "symmetry": "Au (∥ b)", "relative_intensity": 55, "raman_active": false, "kinetic_energy": "Sc 48%, O 46%", "motion": "stretches Sc–O"}, {"frequency_cm-1": 373, "symmetry": "Bu (⊥ b)", "relative_intensity": 20, "raman_active": false, "kinetic_energy": "O 88%", "motion": "bends Si₂O₇ groups"}, {"frequency_cm-1": 493, "symmetry": "Bu (⊥ b)", "relative_intensity": 69, "raman_active": false, "kinetic_energy": "O 72%, Si 20%", "motion": "bends Si₂O₇ groups"}, {"frequency_cm-1": 844, "symmetry": "Bu (⊥ b)", "relative_intensity": 19, "raman_active": false, "kinetic_energy": "O 90%", "motion": "stretches Si–O symmetrically"}, {"frequency_cm-1": 880, "symmetry": "Au (∥ b)", "relative_intensity": 84, "raman_active": false, "kinetic_energy": "O 60%, Si 40%", "motion": "stretches Si–O antisymmetrically"}, {"frequency_cm-1": 892, "symmetry": "Bu (⊥ b)", "relative_intensity": 100, "raman_active": false, "kinetic_energy": "O 58%, Si 42%", "motion": "stretches Si–O antisymmetrically"}, {"frequency_cm-1": 1159, "symmetry": "Bu (⊥ b)", "relative_intensity": 44, "raman_active": false, "kinetic_energy": "O 86%", "motion": "stretches Si–O antisymmetrically"}], "all_absorbing_lines_cm-1": [139, 172, 251, 262, 323, 366, 373, 487, 493, 503, 582, 844, 880, 892, 1159], "their_relative_intensities": [1, 1, 3, 26, 46, 55, 20, 6, 69, 1, 8, 19, 84, 100, 44]}, "structure": {"cell": {"a": 6.514, "b": 8.499, "c": 4.688, "beta": 102.8}, "sites": [["Sc", "4g", 0, 0.3097, 0], ["Si", "4i", 0.224, 0, 0.408], ["O", "2c", 0, 0, 0.5], ["O", "4i", 0.3939, 0, 0.7205], ["O", "8j", 0.236, 0.1576, 0.2132]], "relaxed_in": "r²SCAN", "starting_structure": "a measured one from the Crystallography Open Database"}, "ground_state": {"method": "r²SCAN", "program": "dft", "energy_above_hull_meV_per_atom": 0, "magnetic_order": "none"}, "notes_on_the_results": {"notes": ["The second strongest line, at 880 cm⁻¹, is 84% as strong as the strongest, so a small error could make them change places.", "The Born charges, as means over directions and each element's atoms, are 3.71 for Sc, 3.64 for Si and −2.10 for O."]}, "run_times": {"this_property": ["r²SCAN DFPT Γ-point phonons, permittivity and Born charges with their ground state (11 atoms, 80 k-points): 2.6 min on 16 vCPUs (Intel Xeon)."]}}